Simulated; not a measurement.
{"material": "amorphous Al₅₁Hf₄₉ oxynitride with 24% N", "family": "amorphous high-κ oxides", "design": {"base": "Al", "second": "Hf", "second_percent": 49, "third": null, "third_percent": 0, "fourth": null, "fourth_percent": 0, "nitrogen": 24}, "nominal_atomic_percent": {"Al": 19.94, "Hf": 19.16, "N": 14.62, "O": 46.29}, "method": "One cell of this glass, which learned potentials quenched from the melt and DFT then relaxed. One cell's values scatter about the glass's. Springs kept the hot anions from pairing. So fast a quench leaves more disorder than a real glass has, and the composition may really crystallise or unmix. VASP then calculated the cells in r²SCAN+rVV10 at one k-point, without spin. A cell counts as relaxed if no force is over 0.15 eV/Å. A learned potential proposes how the ions follow a strain or a field, and directions in which it slides are pinned. That can leave one cell's modulus a fifth too high. The moduli are Voigt's averages, an upper bound. Neighbours are counted within 1.32 times the cation's usual distance to its three nearest anions, and their means are over the cations. The mean bond length averages each kind of bond's median. The formation energy is from the elements' crystals and molecules, whose runs had their own cutoff and k-meshes, with no correction. The electrons' responses are plain r²SCAN's. The spectrum is of independent electrons on a finer mesh, with the empty bands raised by HSE06's shift. Tauc's line is fitted where α is 30,000 to 200,000 per cm, and no gap is given where it ends well below the cells' lowest transitions. The index is at 633 nm, from ε∞ in a finite field, with that spectrum's dispersion.", "check_against_measurements": {"summary": "Against measurements on dense films and bulk glasses of oxides and oxynitrides, this method's mean error, and its root-mean-square error in a change, were: density 1% low and 5% (45 cases); Young's modulus 18% low and 21% (29 cases); index 1% high and 3% (34 cases); dielectric constant κ 3% low and 37% (76 cases); Tauc gap 13% low and 23% (31 cases, and 1 with no value). Over amorphous materials of all sorts, they were 1% high and 2% for 50 bond lengths, and 1% high and 13% for 53 coordination numbers. No formation energy or thermal conductivity was compared.", "properties": {"density": {"bar": "met", "least_change_taken_as_resolved": "12%"}, "Young's modulus": {"bar": "missed, with an error in a change of 21% (23% among films), against a bar of 11% and 64% for predicting no change", "least_change_taken_as_resolved": "26%"}, "refractive index": {"bar": "missed, with an error in a change of 4.1% among films, against a bar of 3.5% and 19% for predicting no change", "least_change_taken_as_resolved": "7%"}, "dielectric constant κ": {"bar": "missed, with an error in a change of 37% (45% among films), against a bar of 15% and 90% for predicting no change", "least_change_taken_as_resolved": "57%"}, "Tauc gap": {"bar": "missed, with an error in a change of 23%, against a bar of 9% and 39% for predicting no change", "least_change_taken_as_resolved": "26%"}, "mean bond length": {"bar": "missed, with an error in a change of 2.7% among films, against a bar of 2% and 22% for predicting no change", "least_change_taken_as_resolved": "4%"}, "mean coordination number": {"bar": "missed, with an error in a change of 13% (15% among films), against a bar of 10% and 69% for predicting no change", "least_change_taken_as_resolved": "17%"}}}, "atoms_in_the_cell": {"Al": 20, "Hf": 19, "N": 14, "O": 47}, "density_g_per_cm3": 6.738, "youngs_modulus_gpa": 162.507, "mean_coordination": 5.128, "mean_bond_length_angstrom": 1.984, "formation_energy_ev_per_atom": -2.963, "static_dielectric_constant": 13.807, "refractive_index": 2.037, "tauc_gap_ev": 4.207, "bulk_modulus_gpa": 129.763, "shear_modulus_gpa": 62.925, "electronic_dielectric_constant": 4.003, "hse06_gap_between_levels_at_gamma_ev": 3.611, "failures": [], "structure_from_the_learned_potential": {"cubic_cell_side_angstrom": 10.636, "positions_angstrom": {"Al": [[0.854, 5.364, 4.02], [2.824, 9.076, 5.969], [1.392, 6.659, 8.046], [5.026, 1.323, 3.061], [4.682, 4.319, 1.261], [10.351, 10.385, 8.091], [6.482, 6.066, 3.155], [3.81, 4.101, 3.751], [8.694, 2.057, 7.488], [4.07, 6.795, 6.211], [5.805, 4.43, 6.362], [0.529, 8.824, 10.151], [8.685, 7.577, 4.246], [10.568, 2.595, 3.138], [0.286, 8.145, 6.012], [6.741, 9.018, 2.388], [9.478, 10.094, 2.12], [8.344, 7.342, 0.918], [10.435, 0.324, 5.396], [9.325, 5.039, 1.621]], "Hf": [[4.569, 10.051, 0.561], [1.831, 0.218, 3.317], [8.413, 7.672, 8.037], [4.32, 1.561, 5.785], [3.396, 4.31, 8.615], [2.412, 0.9, 8.459], [8.844, 5.468, 5.972], [5.234, 9.843, 7.825], [7.321, 4.799, 9.529], [1.556, 5.863, 0.51], [7.603, 2.246, 4.56], [3.744, 7.402, 2.854], [0.532, 7.877, 2.623], [7.598, 2.258, 1.098], [5.691, 2.238, 9.006], [0.959, 2.98, 6.154], [2.405, 2.343, 0.856], [10.558, 3.517, 9.608], [7.783, 10.205, 9.903]], "N": [[6.303, 0.881, 10.44], [5.635, 1.154, 7.371], [4.8, 5.411, 2.773], [10.533, 7.123, 4.46], [3.56, 0.81, 4.084], [8.878, 1.384, 5.8], [0.771, 1.825, 4.59], [8.853, 3.838, 0.219], [8.528, 8.555, 2.697], [3.798, 2.956, 2.215], [5.351, 4.283, 8.186], [6.973, 9.054, 8.407], [1.934, 6.318, 2.467], [10.184, 6.63, 1.097]], "O": [[2.771, 2.749, 7.19], [5.667, 10.423, 2.301], [8.837, 2.296, 2.904], [4.753, 3.476, 5.192], [9.924, 9.504, 6.607], [3.909, 10.184, 9.286], [3.021, 0.41, 1.203], [2.255, 4.387, 4.56], [3.002, 5.908, 7.395], [5.471, 5.973, 5.712], [7.435, 3.874, 5.784], [10.321, 6.782, 7.311], [7.859, 5.623, 7.71], [3.497, 4.945, 10.611], [6.397, 2.459, 2.627], [10.024, 3.289, 7.661], [2.252, 8.922, 2.77], [1.134, 2.001, 9.699], [8.667, 0.502, 0.997], [5.902, 7.759, 3.254], [7.604, 2.951, 8.617], [0.15, 9.362, 1.136], [4.231, 8.214, 1.062], [7.13, 8.756, 0.634], [9.591, 8.909, 9.291], [6.012, 1.083, 4.678], [3.28, 0.017, 6.791], [0.717, 1.005, 7.158], [1.201, 4.99, 8.957], [1.048, 3.962, 0.697], [10.374, 4.381, 2.931], [7.963, 5.905, 4.151], [7.617, 5.855, 1.704], [1.365, 9.72, 5.146], [3.65, 2.341, 9.622], [1.497, 7.406, 9.743], [0.908, 1.648, 2.002], [4.389, 8.409, 6.806], [10.282, 10.339, 3.615], [1.743, 8.098, 7.017], [8.033, 6.681, 9.875], [3.261, 7.613, 4.838], [6.066, 3.775, 0.223], [9.042, 0.778, 8.702], [1.158, 10.085, 9.116], [10.58, 4.609, 5.484], [8.252, 7.544, 5.968]]}}, "structure_relaxed_by_dft": {"cubic_cell_side_angstrom": 10.634, "positions_angstrom": {"Al": [[0.854, 5.363, 4.013], [2.819, 9.067, 5.975], [1.388, 6.651, 8.048], [5.038, 1.326, 3.078], [4.683, 4.311, 1.266], [10.352, 10.393, 8.078], [6.471, 6.064, 3.156], [3.809, 4.102, 3.756], [8.699, 2.075, 7.481], [4.061, 6.781, 6.2], [5.804, 4.431, 6.361], [0.523, 8.827, 10.138], [8.667, 7.579, 4.256], [10.564, 2.595, 3.133], [0.281, 8.139, 6.01], [6.743, 9.013, 2.38], [9.48, 10.098, 2.12], [8.343, 7.341, 0.913], [10.449, 0.323, 5.388], [9.31, 5.033, 1.623]], "Hf": [[4.58, 10.06, 0.562], [1.853, 0.225, 3.301], [8.403, 7.669, 8.037], [4.302, 1.56, 5.795], [3.381, 4.312, 8.62], [2.419, 0.894, 8.456], [8.842, 5.469, 5.977], [5.237, 9.831, 7.807], [7.312, 4.802, 9.528], [1.54, 5.86, 0.515], [7.604, 2.247, 4.563], [3.743, 7.411, 2.851], [0.52, 7.88, 2.634], [7.591, 2.257, 1.111], [5.694, 2.244, 9.006], [0.967, 2.989, 6.139], [2.414, 2.352, 0.85], [10.551, 3.489, 9.609], [7.799, 10.219, 9.898]], "N": [[6.316, 0.896, 10.453], [5.622, 1.156, 7.37], [4.791, 5.409, 2.773], [10.513, 7.107, 4.47], [3.58, 0.777, 4.089], [8.884, 1.383, 5.798], [0.777, 1.824, 4.58], [8.85, 3.832, 0.219], [8.531, 8.554, 2.704], [3.799, 2.948, 2.225], [5.342, 4.287, 8.19], [6.969, 9.062, 8.422], [1.922, 6.311, 2.48], [10.175, 6.622, 1.1]], "O": [[2.776, 2.746, 7.189], [5.688, 10.434, 2.295], [8.838, 2.291, 2.904], [4.749, 3.476, 5.194], [9.928, 9.507, 6.599], [3.931, 10.199, 9.283], [3.026, 0.417, 1.213], [2.253, 4.389, 4.577], [2.991, 5.9, 7.385], [5.47, 5.972, 5.703], [7.436, 3.868, 5.792], [10.314, 6.774, 7.309], [7.854, 5.619, 7.712], [3.491, 4.933, 10.621], [6.391, 2.473, 2.643], [10.035, 3.299, 7.652], [2.247, 8.915, 2.75], [1.135, 1.977, 9.697], [8.681, 0.506, 0.993], [5.896, 7.76, 3.247], [7.604, 2.956, 8.605], [0.138, 9.348, 1.129], [4.234, 8.221, 1.054], [7.143, 8.762, 0.631], [9.583, 8.922, 9.279], [6.009, 1.089, 4.691], [3.276, 0.003, 6.788], [0.723, 1.01, 7.143], [1.2, 4.99, 8.957], [1.039, 3.953, 0.68], [10.378, 4.379, 2.92], [7.952, 5.906, 4.154], [7.609, 5.857, 1.705], [1.376, 9.718, 5.138], [3.642, 2.344, 9.618], [1.479, 7.401, 9.74], [0.92, 1.66, 2.0], [4.384, 8.39, 6.806], [10.3, 10.327, 3.607], [1.736, 8.085, 7.015], [8.024, 6.687, 9.875], [3.256, 7.614, 4.829], [6.064, 3.756, 0.226], [9.051, 0.794, 8.698], [1.164, 10.075, 9.097], [10.565, 4.597, 5.466], [8.241, 7.547, 5.975]]}}, "run_times": ["melt and quench on the learned potential PET-MAD-S 1.6 (with VASP's single points, to correct its pressure), 6 runs (97 to 102 atoms): 7,123 to 8,279 s each on 4 vCPUs (AMD EPYC).", "r²SCAN+rVV10 relaxation in VASP, 6 runs (97 to 102 atoms): 293 to 574 s each on 16 vCPUs (AMD EPYC, Intel Xeon).", "r²SCAN response to a field in VASP, 4 runs (100 to 102 atoms): 719 to 1,731 s each on 16 vCPUs (AMD EPYC, Intel Xeon).", "r²SCAN+rVV10 force constants in VASP, 4 runs (100 to 102 atoms): 526 to 689 s each on 16 vCPUs (AMD EPYC).", "r²SCAN+rVV10 elastic constants in VASP, 6 runs (97 to 102 atoms): 743 to 1,430 s each on 16 vCPUs (AMD EPYC, Intel Xeon).", "HSE06 levels in VASP, 4 runs (100 to 102 atoms): 142 to 282 s each on 16 vCPUs (AMD EPYC, Intel Xeon).", "r²SCAN optical spectrum in VASP, 4 runs (100 to 102 atoms): 643 to 1,006 s each on 16 vCPUs (AMD EPYC, Intel Xeon)."]}